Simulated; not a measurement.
{"formula": "MgZnSe2", "space_group": "P-4m2", "property": "point defect", "of": {"defect": "interstitial H"}, "method": {"name": "r²SCAN+rVV10 supercell at one k-point, searched from several starting structures in PBEsol, corrected for its size, and set against HSE06's band edges, with the energies of the states that are stable or nearly so from a larger supercell of 96 atoms", "program": "VASP 6.6.1, with our DFT code for the band edges and the permittivity, and pydefect 0.10.1 for the correction", "known_error": "Hydrogen's levels were 0.07 eV from measured ones on average in eight semiconductors; formation energies were 0.5 eV off for Schottky and Frenkel pairs, nearly all in halides, and a like calculation of neutral oxygen vacancies was 0.8 eV off; those tests had no larger supercell."}, "notes": ["Charges from +1 to −1 were calculated, in a supercell of 48 atoms whose images lie 10.8 Å apart. There, at one mean-value k-point, away from Γ, VASP relaxed 13 defect structures with PBEsol, and then, with r²SCAN+rVV10, the best at each charge that the defect held. A relaxation stops, often at its first step in the second functional, once it is predicted to gain under 4 meV more in the first or 8 meV in the second, and that gain is counted. One that runs out of steps may have up to 50 meV left. The size correction (after Kumagai and Oba) uses a static permittivity of 7.8 to 8.1 by axis.", "H₂ is taken as no richer than at 1000 K and 1 bar, and all else is at 0 K.", "Only its likeliest places were calculated, so a lower one may have been missed. Only the nearest neighbours are listed, so longer bonds may be left out. HSE06 often makes so wide a gap too narrow, by a few tenths of an eV or, in the widest, by over 2 eV, so levels may lie further from one edge or both than is given, and one just inside the true gap may be missed. The edges' error also passes into the formation energies of charged states, and of those with a shallow or localised carrier.", "The remaining notes are on the crystal's structure and ground state.", "The gap in r²SCAN+rVV10 is typically 20 to 30% too narrow, by our tests."], "caution": "The crystal's structure or ground state is in some doubt; see the notes after the results.", "values": {"host_band_gap_eV": 2.94, "stable_charges": [1, -1], "transition_levels": [{"charges": "+1/-1", "above_valence_band_eV": 1.75, "below_conduction_band_eV": 1.19}], "formation_energy_with_fermi_level_at_valence_band_top_eV": {"+1": 0.43, "-1": 3.92}, "formation_energy_with_fermi_level_in_mid_gap_eV": 1.9, "growth_for_these_energies": {"favours_the_defect": "most", "chemical_potentials_from_elements_at_0_K_eV": {"H": -0.71}, "in_equilibrium_with": ["H₂ gas at 1000 K and 1 bar"]}}, "structure": {"cell": {"a": 4.08, "c": 5.817}, "sites": [["Mg", "1a", 0, 0, 0], ["Zn", "1c", 0.5, 0.5, 0.5], ["Se", "2g", 0, 0.5, 0.2629]], "relaxed_in": "r²SCAN+rVV10", "starting_structure": "an ordered model of a disordered alloy, made by putting other elements into a structure from the Materials Project or the Crystallography Open Database and relaxing it with the learned potential PET-OMat"}, "ground_state": {"method": "r²SCAN+rVV10", "program": "our DFT code", "energy_above_hull_meV_per_atom": 30, "magnetic_order": "none"}, "notes_on_the_results": {"notes": ["Aligned by the mean electrostatic potential, HSE06's valence-band top lies 0.34 eV below r²SCAN+rVV10's, and its conduction-band bottom 0.18 eV above r²SCAN+rVV10's, whose gap is 2.42 eV with the supercell's settings. Unless it is said below, a deep level stays put while those edges move, so its depth changes by that edge's shift.", "With r²SCAN+rVV10, VASP also relaxed the states that are stable or nearly so in a larger supercell, of 96 atoms whose images lie 14.2 Å apart, and corrected them likewise. That changed their energies by 0.00 eV at +1, 0.00 eV at 0, +0.06 eV at 0 with the electron trapped and +0.03 eV at −1. The results include those changes, while the structures, the relaxation that follows a capture and any other state's energy are the first cell's. Counting from the valence-band top, the first cell alone gave (+1/−1) at 1.73 eV.", "The level (+1/−1) takes more than one electron at once (negative U), and there the charge 0 lies 0.32 eV higher with its electron self-trapped (and its self-interaction taken out).", "At a charge of +1, it has 1 Se at 1.49 Å, and one Zn atom has moved 0.7 Å away from it. At a charge of −1, it has 1 Zn at 1.71 Å and 2 Mg at 2.06 Å, and one Zn atom has moved 0.9 Å towards it.", "The following capture's numbers are only for information, and aren't settled, since one of its two states is never stable. At a charge of 0 the defect can capture a hole from the valence-band top, which frees 2.07 eV. The atoms then move, by 4.1 amu^½ Å in mass-weighted distance, and give 1.01 eV to phonons, so the emission peaks at 1.06 eV. Of that relaxation, 0.12 eV is the correction for the cell's size, mostly for the ions' polarisation beyond it. The motion and its forces are only those within the cell. By the forces that set off that motion, the phonons' mean energy is 131 meV, and so the Huang–Rhys factor is 7.7. That makes the band 0.86 eV wide at half its height in the cold, and 0.86 eV at 300 K. The two states' parabolas cross 0.28 eV up, which is the classical barrier to capture without light. Any error in HSE06's gap passes into these energies. This capture is at the level (+1/0), 2.07 eV above the valence-band top and 0.87 eV below the conduction-band bottom. That isn't among the levels above, since the state at a charge of 0 misses being stable by 0.32 eV where it comes nearest. In that state the electron traps itself. 37% of its orbital is on one Se, with 21% on one Zn and 13% on one H nearby. The Se's bond to H, of 1.49 Å, lengthens by 0.31 Å, its bond to Zn, of 2.53 Å, shortens by 0.10 Å, and its 2 bonds to Mg, of 2.61 Å, shorten by 0.09 Å. The Se moves 0.21 Å relative to those neighbours.", "With the Fermi level at the valence-band top, the formation energy is 2.50 eV at a charge of 0. By these runs that charge is never stable.", "The remaining notes are on the crystal's structure and ground state.", "Another structure of this formula, one from Alexandria in space group Pna2_1, lies 6 meV per atom below the crystal."]}, "run_times": {"this_property": ["Our DFT code, r²SCAN single point, 2 runs (4 atoms): 5 s (96 k-points) and 6 s (392 k-points) on 4 vCPUs (AMD EPYC).", "Our DFT code, r²SCAN single point with band energies, 3 runs (4 atoms): from 4 s (96 k-points, bands at 3 k-points) to 8 s (96 k-points, bands at 78 k-points) on 4 vCPUs (AMD EPYC), summing to 17 s.", "Our DFT code, HSE06 single point with band energies (4 atoms, 108 k-points, bands at 1 k-point): 15 s on 16 vCPUs (AMD EPYC).", "Our DFT code, r²SCAN DFPT Γ-point phonons, permittivity and Born charges with their ground state (4 atoms, 150 k-points, further k-points of its own for the field's response): 31 s on 4 vCPUs (AMD EPYC).", "pydefect, finite-size charge corrections, 21 runs: 2 to 4 s each on 4 vCPUs (Intel Xeon), summing to 45 s.", "Its runs, timed or not, include those on the perfect crystal, and any on an element, but not those behind its hull of competing phases."]}}